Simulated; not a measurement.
{"formula": "RbLiAgBr3", "space_group": "P2_1/m", "property": "band gap", "method": {"name": "HSE06, without phonons or spin–orbit coupling, but for the values that name the coupling", "program": "dft", "known_error": "In our tests on 80 compounds of Cu or Ag, HSE06 missed the measured gap by 0.35 eV on average, and was usually too narrow."}, "notes": ["Coordinates of k are in the reciprocal axes of the conventional cell."], "structure": {"cell": {"a": 8.675, "b": 4.222, "c": 9.955, "beta": 109.85}, "sites": [["Rb", "2e", 0.2052, 0.25, 0.2426], ["Li", "2e", 0.1363, 0.25, 0.6279], ["Ag", "2e", 0.6321, 0.25, 0.0911], ["Br", "2e", 0.1278, 0.25, 0.88], ["Br", "2e", 0.5093, 0.25, 0.7967], ["Br", "2e", 0.8124, 0.25, 0.4897]], "relaxed_in": "r²SCAN+rVV10", "starting_structure": "a calculated one from the Alexandria database"}, "values": {"band_gap_eV": 3.89, "gap_type": "indirect, but nearly direct", "valence_top_at": "zone-boundary point k = (0.5, 0, −0.5)", "conduction_bottom_at": "Γ", "least_direct_gap_eV": 3.9, "least_direct_gap_at": "Γ", "band_gap_with_spin_orbit_eV": 3.87}, "ground_state": {"method": "r²SCAN+rVV10", "program": "dft", "energy_above_hull_meV_per_atom": 30, "band_gap_eV": 3.05, "magnetic_order": "none"}, "notes_on_the_results": {"notes": ["The gap with spin–orbit coupling is HSE06's, less the 0.02 eV that the coupling takes from the gap in r²SCAN on this structure."]}, "run_times": {"this_property": ["HSE06 single point with band energies (12 atoms, 18 k-points, bands at 7 k-points): 17 s on 16 vCPUs (Intel Xeon).", "r²SCAN single point, 2 runs (12 atoms): 12 s (32 k-points) and 22 s (120 k-points) on 4 vCPUs (Intel Xeon).", "r²SCAN single point with band energies (12 atoms, 32 k-points, bands at 73 k-points): 9 s on 16 vCPUs (Intel Xeon).", "r²SCAN single point with band energies (12 atoms, 32 k-points, bands at 35 k-points): 20 s on 4 vCPUs (Intel Xeon).", "r²SCAN+SOC single point with band energies (12 atoms, 32 k-points, with a search for the band edges over many further k-points): 17 s on 16 vCPUs (Intel Xeon).", "Together these used 15 vCPU-minutes.", "Of these, the runs added for a study of the band edges with spin–orbit coupling (methods run: r²SCAN, r²SCAN+SOC) used 11 vCPU-minutes.", "A calculation may also rest on runs that weren't added for it."]}}